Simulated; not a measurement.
{"formula": "Hf2CoCu", "space_group": "P4/mmm", "property": "magnetic ground state among collinear orders", "method": {"name": "r²SCAN", "program": "dft", "known_error": "On metals of V to Ni other than oxides and halides in our tests, it told rightly whether a magnet has a net moment or is an antiferromagnet in 82 of 96, made strong magnets' net moments 14% too large on average, and gave moments to 13 of 22 that have no magnetic order. Its competing phases and elements may have used any of our builds. Put on one zero, their energies agreed within 0.13 meV per atom in nine of ten, but about one magnetic run in fifty ended in another state."}, "notes": ["The moments are spins alone, and a site's is that within a sphere whose radius is about 0.4 of its atom's shortest bond.", "The values with spin–orbit coupling rest on a further run, with no atom moved and the spins started along c. All the others leave it out.", "Moments that are too large can reverse the polarisation's sign, as they do in iron.", "r²SCAN puts the magnetic metals Cr, Fe and Co too low in energy beside many of their compounds, so one that has been made can seem unstable, most of all where that element is among its competing phases.", "In our tests r²SCAN made most magnetic metals' net moments too large, a few by over half. A weak moment can be several times too large, and even a large one may not be real."], "caution": "Some of these results are doubtful; see the notes after them.", "structure": {"cell": {"a": 3.187, "c": 6.436}, "sites": [["Hf", "2g", 0, 0, 0.2451], ["Co", "1c", 0.5, 0.5, 0], ["Cu", "1d", 0.5, 0.5, 0.5]], "relaxed_in": "r²SCAN", "starting_structure": "a calculated one from the Alexandria database"}, "values": {"magnetic_order": "ferromagnetic", "kind_of_order_is_decided_in_this_method": true, "net_moment_μB_per_formula_unit": 0.45, "magnetisation_T": 0.08, "site_moments_μB": {"Hf": -0.22, "Co": 1.49, "Cu": -0.08}, "spin_polarisation_at_fermi_level_percent": -4, "with_spin_orbit": {"sizes_of_spin_moments_μB": {"Hf": 0.21, "Co": 1.49}, "net_spin_moment_μB_per_formula_unit": 0.49}, "without_it_on_the_same_k_points": {"sizes_of_spin_moments_μB": {"Hf": 0.22, "Co": 1.49}, "net_spin_moment_μB_per_formula_unit": 0.46}, "list_of_orders": [{"order": "parallel spins", "energy_meV_per_magnetic_atom": 0}, {"order": "spins opposed in none of the Co–Co pairs at 3.19 Å, none at 4.51 Å and all at 6.44 Å", "energy_meV_per_magnetic_atom": 11.9}, {"order": "spins opposed in 1/4 of the Co–Co pairs at 3.19 Å, half at 4.51 Å and none at 6.44 Å", "energy_meV_per_magnetic_atom": 42}, {"order": "spins opposed in half of the Co–Co pairs at 3.19 Å, all at 4.51 Å and all at 6.44 Å", "energy_meV_per_magnetic_atom": 60}, {"order": "spins opposed in all of the Co–Co pairs at 3.19 Å, none at 4.51 Å and none at 6.44 Å", "energy_meV_per_magnetic_atom": 92}]}, "ground_state": {"method": "r²SCAN", "program": "dft", "energy_above_hull_meV_per_atom": 49}, "notes_on_the_results": {"notes": ["By their coarse meshes of k-points, the list's energies can be several meV off.", "The polarisation is averaged over about 0.1 eV, and is negative since it favours the minority spin.", "This is the lowest state found from nine collinear starts. The list's distances and energies, per Co, are from rougher runs with fewer k-points, on the structure relaxed from parallel spins. With the two compared states relaxed and with the full k-points, the best other state lies 10.4 meV per Co higher. The list leaves out further states, from +75 up."]}}